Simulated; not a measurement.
{"formula": "In2CrF6", "space_group": "P-1", "property": "altermagnetism and spin splitting", "method": {"name": "r²SCAN+U (U = 1 eV on Cr)", "program": "dft", "known_error": "Its classing of a given order agreed with a second analysis for all 137 antiferromagnets in our tests, so it is as sure as the calculated order and structure."}, "notes": ["The remaining notes are on the crystal's structure and ground state.", "In our tests on five chlorides and bromides, the gap in r²SCAN with a U was up to 1.5 eV too narrow. We have tested no fluoride, whose gap may be several eV too narrow.", "r²SCAN+U can choose the wrong magnetic order, or give one to a crystal that really has none."], "values": {"is_altermagnet": false, "largest_spin_moment_within_a_sphere_μB": 3.11}, "structure": {"cell": {"a": 5.263, "b": 5.101, "c": 5.265, "alpha": 102.16, "beta": 95.75, "gamma": 85.65}, "sites": [["In", "2i", 0.3381, 0.3259, 0.5509], ["Cr", "1a", 0, 0, 0], ["F", "2i", 0.0373, 0.7324, 0.6607], ["F", "2i", 0.1711, 0.2736, 0.8737], ["F", "2i", 0.3687, 0.9448, 0.2792]], "relaxed_in": "r²SCAN+U (U = 1 eV on Cr)", "starting_structure": "a calculated one from the Alexandria database"}, "ground_state": {"method": "r²SCAN+U", "program": "dft", "energy_above_hull_meV_per_atom": 48, "magnetic_order": "antiferromagnetic"}, "notes_on_the_results": {"notes": ["In the calculated order, spins are opposed in all of the Cr–Cr pairs at 5.10 Å and in half at 5.26 Å. The real crystal's pattern can be another.", "It isn't an altermagnet, since a translation takes one spin's atoms to the other's, which makes the two spins' bands the same at every k-point. None of the orders that were searched is one."]}}